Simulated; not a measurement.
{"material": "amorphous SiO₂/largely crystalline HfO₂ with an oxide layer of 50% Ce and 50% Nb", "family": "dipole layers between amorphous silica and largely crystalline hafnia", "design": {"dopant": "Nb", "codopant": "Ce", "share": 50}, "added_cations_1e14_per_cm2": {"Ce": 3.63, "Nb": 3.63}, "method": "Learned potentials made this structure. NEP89 quenched the two films, and PET-MAD relaxed them, and then, with every mass set to 25 u, melted the middle of the stack at 5000 K, held it at 3200 K for 4.5 ps, cooled it to 1400 K in 9 ps and then to 100 K, and relaxed it. r²SCAN at 500 eV (PAW, Γ point, dipole correction) then relaxed it for up to 12 steps, towards 0.12 eV/Å. Atoms tagged 0 stayed where the potentials put them, and those tagged 2 moved as one body. The undoped stacks' and crystalline oxides' values were calculated beforehand in the DFT code, with the same PAW files. A threshold shift is the vacuum step of a blank, which is the same stack with a layer of HfO₂, less this stack's.", "check_against_measurements": "This method missed its check: for six elements, differences between mean shifts were 0.32 V off, where 0.25 was allowed and predicting no change gives 0.44. That supports a large change's direction, and not its size. The other quantities are unchecked. No measured shift was compared for Ce. No measured shift was compared for Nb.", "limits": "There is no silicon channel, gate metal or fixed charge, and the layer was put at the interface by hand. The potentials have no explicit long-range electrostatics. PET-MAD's energies favour large dipoles more than r²SCAN's do, so it probably exaggerates differences between layers. The slab's free faces can set its gap. The melt's height is fixed by an assumed volume for each oxide, which the added thickness mostly repeats.", "note": "This is one small glass. Its step scatters from glass to glass by 0.6 to 1.2 V, depending on the layer, so only the mean of many is a prediction. A state's shares are as the DFT code divides it among the atoms, and another division would give other shares.", "zero_of_the_shifts": "The blank only adds HfO₂ to HfO₂, which should shift nothing, yet its vacuum step lies 0.26 ± 0.05 V from that of the stack with no layer, for an unknown cause. So the zero of these shifts is unsure by about that much, and those from the blank were mostly more negative than the measured ones.", "threshold_shift_of_all_cells_V": {"mean": -0.477, "standard_error": 0.052, "cells": 123, "mean_from_the_stack_with_no_layer": -0.204}, "r2SCAN": {"vacuum_step_hafnia_less_silica_eV": -0.811, "slab_gap_eV": 1.255, "highest_filled_state_shares": {"O": 0.96, "Si": 0.0, "Hf": 0.04, "Nb": 0.0, "Ce": 0.0}, "lowest_empty_state_shares": {"O": 0.03, "Si": 0.0, "Hf": 0.0, "Nb": 0.0, "Ce": 0.96}, "threshold_shift_V": -0.455, "largest_force_left_eV_per_angstrom": 0.085, "dopants": {"Ce": {"effective_coordination_number": 5.19, "oxygen_bond_angstrom": 2.265, "share_of_its_oxygens_on_Si": 0.18, "share_of_its_oxygens_on_Hf": 0.64}, "Nb": {"effective_coordination_number": 4.88, "oxygen_bond_angstrom": 1.941, "share_of_its_oxygens_on_Si": 0.43, "share_of_its_oxygens_on_Hf": 0.33}}, "Si_O_Si_bridges": 40, "oxygens_on_one_Si": 16, "O_O_bonds": 0}, "structure_from_the_learned_potentials": {"cell_angstrom": [10.5, 10.5, 30.0], "elements": "O O Si O O O O O O Si Si O Si Si Si O O O Si O O O Si O O O Si Si O O Si O O O Si O Si O O Si O O O O O Si O Si O Si Si O O Si Si Si O O O O O Si O O O O Si Si O O O O Hf O O Hf Hf O O Hf O O O Hf O O O O O O O O O Hf O O O Hf Hf O O Hf O Hf O O Hf O Hf O Hf O O O Hf O Hf Hf O O O O O Hf Hf O Hf Hf Hf Hf O O O O O O Hf O O O O Hf O O O Nb Ce O Nb O O O O Nb Ce O O O O Ce O O Nb Ce O O O O O O", "tags": "01111011100000101111101111100001011011100010001001100011011011101101010121122121111122211211222211222111122221212111122222112112111111221122222211111111111111111111111111", "positions_angstrom": [[4.499, 5.243, 8.242], [1.986, 2.804, 9.954], [5.389, 4.078, 12.28], [3.597, 1.762, 15.407], [1.813, 8.084, 11.57], [5.368, 9.921, 8.072], [1.052, 0.054, 16.054], [8.476, 0.228, 10.176], [8.277, 5.772, 11.304], [0.792, 3.009, 8.893], [7.914, 2.068, 6.618], [8.447, 5.785, 8.752], [2.76, 0.124, 5.878], [0.438, 2.083, 6.108], [7.858, 6.624, 9.993], [2.792, 8.955, 5.465], [3.668, 6.678, 10.275], [8.516, 8.106, 10.144], [9.047, 5.825, 12.727], [4.83, 5.061, 13.459], [9.009, 9.602, 12.434], [0.823, 3.657, 5.723], [3.314, 8.099, 10.954], [5.617, 1.063, 10.109], [6.672, 9.067, 11.612], [9.105, 2.13, 11.868], [1.742, 1.744, 11.169], [3.788, 9.513, 8.266], [1.086, 4.467, 8.174], [6.609, 2.054, 5.613], [2.963, 7.455, 6.295], [6.261, 6.77, 9.693], [4.731, 3.863, 5.988], [4.666, 2.658, 12.104], [4.924, 5.833, 9.72], [4.02, 1.155, 5.46], [1.224, 7.439, 12.958], [10.213, 6.935, 12.691], [5.113, 0.208, 12.717], [8.201, 5.135, 7.295], [9.337, 1.757, 5.865], [6.716, 5.608, 6.726], [9.74, 4.433, 13.201], [8.079, 3.522, 7.322], [2.84, 0.066, 7.497], [6.01, 0.874, 8.488], [5.314, 4.676, 10.778], [5.057, 2.26, 6.146], [9.622, 5.495, 6.524], [9.539, 1.432, 10.507], [4.701, 1.186, 11.478], [3.342, 8.028, 7.772], [1.396, 0.926, 5.418], [5.08, 5.308, 6.713], [9.404, 10.346, 13.815], [8.027, 10.413, 17.344], [7.493, 1.018, 7.809], [3.079, 0.865, 11.41], [5.898, 3.331, 16.361], [1.676, 6.366, 6.312], [2.181, 6.235, 13.471], [5.574, 9.13, 12.814], [9.808, 2.741, 9.544], [4.261, 6.503, 5.915], [3.544, 9.306, 9.877], [1.242, 8.542, 14.165], [0.707, 5.04, 6.662], [8.172, 9.388, 11.087], [0.707, 1.94, 7.69], [0.537, 0.769, 10.656], [5.08, 1.998, 7.759], [8.762, 1.301, 14.212], [9.116, 4.688, 23.043], [4.318, 2.841, 18.575], [9.329, 2.236, 20.717], [3.864, 2.101, 24.149], [7.364, 2.102, 24.151], [9.559, 7.41, 19.59], [5.613, 6.05, 24.524], [5.221, 7.292, 18.921], [1.996, 4.778, 20.931], [3.917, 8.578, 19.564], [0.383, 0.71, 18.893], [0.258, 8.493, 16.069], [0.36, 8.825, 22.767], [9.117, 3.246, 24.573], [3.864, 8.824, 22.764], [2.56, 2.279, 20.414], [6.539, 8.074, 17.542], [3.868, 6.102, 22.565], [3.656, 9.325, 15.195], [5.861, 8.622, 14.3], [7.358, 8.823, 22.766], [9.109, 9.937, 23.05], [7.362, 6.104, 22.565], [9.11, 0.802, 24.523], [1.97, 2.868, 17.365], [7.802, 3.219, 17.336], [5.612, 9.94, 23.053], [7.368, 3.574, 22.757], [2.113, 3.244, 24.567], [0.41, 5.956, 20.42], [4.527, 10.38, 17.596], [3.704, 4.008, 20.111], [7.35, 0.122, 18.783], [0.364, 6.105, 22.564], [5.617, 4.69, 23.042], [5.613, 0.805, 24.53], [0.361, 7.347, 24.153], [1.112, 5.613, 18.507], [3.862, 7.348, 24.153], [1.5, 7.619, 20.19], [9.108, 8.492, 24.578], [6.896, 6.734, 19.796], [0.685, 1.594, 20.679], [8.259, 4.165, 15.592], [7.734, 1.073, 20.455], [0.362, 2.101, 24.147], [2.112, 6.048, 24.52], [3.866, 3.572, 22.755], [2.112, 0.802, 24.52], [0.36, 0.853, 22.564], [3.89, 5.771, 19.008], [8.307, 7.174, 18.043], [7.359, 7.348, 24.154], [1.167, 8.776, 17.935], [0.408, 1.673, 17.081], [2.112, 9.936, 23.048], [7.376, 4.778, 20.162], [2.383, 7.223, 18.257], [1.74, 6.885, 16.268], [3.243, 4.679, 16.014], [5.515, 4.414, 20.908], [9.2, 4.92, 20.912], [3.87, 0.853, 22.566], [2.112, 8.491, 24.576], [0.211, 9.171, 19.696], [6.876, 10.268, 16.215], [7.36, 0.854, 22.567], [0.364, 3.574, 22.753], [5.609, 8.495, 24.582], [2.116, 4.688, 23.042], [9.113, 6.05, 24.522], [5.615, 3.248, 24.568], [9.9, 3.495, 17.635], [6.817, 4.882, 14.641], [2.414, 0.271, 14.327], [7.893, 6.206, 13.816], [3.942, 3.075, 16.67], [9.208, 10.082, 20.869], [6.829, 3.8, 12.998], [4.276, 8.266, 12.272], [5.782, 6.032, 15.645], [5.237, 9.272, 16.349], [3.926, 0.291, 19.875], [9.277, 9.28, 14.985], [1.754, 10.21, 20.821], [9.12, 9.194, 17.601], [4.142, 7.628, 17.106], [3.786, 6.584, 14.833], [9.639, 6.772, 16.586], [8.769, 1.346, 17.019], [10.086, 2.567, 13.474], [0.633, 4.827, 16.493], [1.333, 2.552, 12.518], [0.392, 0.49, 13.475], [7.816, 5.127, 18.173], [7.232, 2.869, 19.325], [0.402, 2.788, 15.218], [5.705, 0.105, 20.852]]}, "structure_after_r2SCAN": {"cell_angstrom": [10.5, 10.5, 30.0], "elements": "O O Si O O O O O O Si Si O Si Si Si O O O Si O O O Si O O O Si Si O O Si O O O Si O Si O O Si O O O O O Si O Si O Si Si O O Si Si Si O O O O O Si O O O O Si Si O O O O Hf O O Hf Hf O O Hf O O O Hf O O O O O O O O O Hf O O O Hf Hf O O Hf O Hf O O Hf O Hf O Hf O O O Hf O Hf Hf O O O O O Hf Hf O Hf Hf Hf Hf O O O O O O Hf O O O O Hf O O O Nb Ce O Nb O O O O Nb Ce O O O O Ce O O Nb Ce O O O O O O", "tags": "01111011100000101111101111100001011011100010001001100011011011101101010121122121111122211211222211222111122221212111122222112112111111221122222211111111111111111111111111", "positions_angstrom": [[4.499, 5.243, 8.242], [2.027, 2.795, 9.906], [5.505, 4.093, 12.228], [3.794, 1.777, 15.345], [1.893, 8.081, 11.542], [5.368, 9.921, 8.072], [1.257, 0.074, 15.989], [8.534, 0.244, 10.161], [8.343, 5.822, 11.298], [0.792, 3.009, 8.893], [7.914, 2.068, 6.618], [8.447, 5.785, 8.752], [2.76, 0.124, 5.878], [0.438, 2.083, 6.108], [7.902, 6.653, 9.984], [2.792, 8.955, 5.465], [3.746, 6.665, 10.301], [8.581, 8.128, 10.111], [9.152, 5.844, 12.7], [4.965, 5.125, 13.362], [9.1, 9.609, 12.412], [0.823, 3.657, 5.723], [3.394, 8.098, 10.945], [5.663, 1.082, 10.107], [6.749, 9.098, 11.575], [9.176, 2.108, 11.888], [1.8, 1.755, 11.134], [3.788, 9.513, 8.266], [1.086, 4.467, 8.174], [6.609, 2.054, 5.613], [2.963, 7.455, 6.295], [6.3, 6.803, 9.69], [4.731, 3.863, 5.988], [4.732, 2.687, 12.104], [4.988, 5.831, 9.701], [4.02, 1.155, 5.46], [1.335, 7.428, 12.93], [10.313, 6.964, 12.68], [5.178, 0.236, 12.702], [8.201, 5.135, 7.295], [9.337, 1.757, 5.865], [6.716, 5.608, 6.726], [9.853, 4.449, 13.135], [8.079, 3.522, 7.322], [2.84, 0.066, 7.497], [6.01, 0.874, 8.488], [5.432, 4.648, 10.711], [5.057, 2.26, 6.146], [9.622, 5.495, 6.524], [9.591, 1.438, 10.513], [4.759, 1.221, 11.469], [3.342, 8.028, 7.772], [1.396, 0.926, 5.418], [5.08, 5.308, 6.713], [9.555, 10.338, 13.786], [8.266, 10.412, 17.296], [7.493, 1.018, 7.809], [3.143, 0.889, 11.401], [6.102, 3.345, 16.282], [1.676, 6.366, 6.312], [2.285, 6.216, 13.439], [5.665, 9.166, 12.774], [9.825, 2.755, 9.559], [4.261, 6.503, 5.915], [3.582, 9.309, 9.877], [1.435, 8.542, 14.123], [0.707, 5.04, 6.662], [8.258, 9.404, 11.065], [0.707, 1.94, 7.69], [0.593, 0.777, 10.633], [5.08, 1.998, 7.759], [8.917, 1.287, 14.222], [9.389, 4.681, 22.965], [4.552, 2.885, 18.495], [9.595, 2.252, 20.633], [4.138, 2.094, 24.07], [7.638, 2.095, 24.072], [9.829, 7.419, 19.516], [5.887, 6.043, 24.445], [5.484, 7.303, 18.842], [2.251, 4.768, 20.849], [4.179, 8.588, 19.497], [0.666, 0.726, 18.826], [0.493, 8.51, 16.031], [0.634, 8.817, 22.689], [9.39, 3.238, 24.494], [4.137, 8.816, 22.686], [2.845, 2.262, 20.356], [6.796, 8.068, 17.449], [4.142, 6.095, 22.486], [3.83, 9.354, 15.153], [6.012, 8.664, 14.25], [7.632, 8.815, 22.687], [9.382, 9.929, 22.972], [7.636, 6.096, 22.486], [9.383, 0.795, 24.444], [2.187, 2.886, 17.311], [8.005, 3.232, 17.259], [5.885, 9.933, 22.975], [7.642, 3.566, 22.678], [2.387, 3.236, 24.488], [0.674, 5.964, 20.354], [4.775, 10.407, 17.518], [3.967, 4.028, 20.055], [7.591, 0.108, 18.736], [0.638, 6.097, 22.485], [5.89, 4.683, 22.963], [5.886, 0.798, 24.451], [0.634, 7.34, 24.075], [1.376, 5.62, 18.44], [4.136, 7.341, 24.075], [1.764, 7.626, 20.129], [9.382, 8.484, 24.499], [7.172, 6.748, 19.701], [0.946, 1.608, 20.619], [8.437, 4.142, 15.494], [7.998, 1.087, 20.388], [0.636, 2.093, 24.068], [2.385, 6.041, 24.441], [4.14, 3.565, 22.676], [2.386, 0.794, 24.442], [0.634, 0.846, 22.485], [4.156, 5.788, 18.943], [8.559, 7.187, 17.984], [7.632, 7.34, 24.076], [1.437, 8.796, 17.877], [0.619, 1.691, 17.028], [2.385, 9.928, 22.97], [7.645, 4.786, 20.087], [2.64, 7.233, 18.205], [2.0, 6.907, 16.217], [3.461, 4.694, 15.952], [5.786, 4.422, 20.831], [9.466, 4.931, 20.826], [4.144, 0.846, 22.487], [2.386, 8.484, 24.497], [0.472, 9.18, 19.63], [7.12, 10.264, 16.161], [7.633, 0.846, 22.488], [0.638, 3.566, 22.674], [5.883, 8.487, 24.504], [2.39, 4.68, 22.963], [9.386, 6.043, 24.443], [5.888, 3.24, 24.49], [10.122, 3.522, 17.54], [6.951, 4.849, 14.597], [2.591, 0.274, 14.262], [8.011, 6.21, 13.806], [4.144, 3.088, 16.607], [9.492, 10.112, 20.786], [6.941, 3.788, 12.941], [4.353, 8.299, 12.27], [5.923, 6.026, 15.584], [5.471, 9.283, 16.284], [4.161, 0.292, 19.841], [9.492, 9.264, 14.952], [2.035, 10.216, 20.741], [9.375, 9.205, 17.554], [4.397, 7.658, 17.047], [3.944, 6.612, 14.754], [9.91, 6.766, 16.542], [8.998, 1.352, 16.983], [10.2, 2.578, 13.462], [0.875, 4.838, 16.434], [1.404, 2.592, 12.459], [0.532, 0.495, 13.425], [8.063, 5.127, 18.091], [7.482, 2.871, 19.253], [0.604, 2.801, 15.163], [5.96, 0.1, 20.791]]}, "run_times": ["melt and quench of 2 cells with the learned potential PET-MAD, 64 runs (170 atoms): 2,594 to 6,460 s each on 4 vCPUs (AMD EPYC, Intel Xeon).", "r²SCAN relaxation, 128 runs (170 atoms): 470 to 13,228 s each on 16 vCPUs (AMD EPYC, Intel Xeon).", "HSE06 single point, 4 runs (170 atoms): 803 to 1,091 s each on 16 vCPUs (AMD EPYC)."]}